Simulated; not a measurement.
{"formula": "BaCoTeO6", "space_group": "C2", "property": "magnetocrystalline anisotropy and orbital moments", "method": {"name": "r²SCAN with spin–orbit coupling, by second variation with a local stand-in for r²SCAN's exchange–correlation kernel in the spins' response", "program": "dft", "known_error": "Our tests hardly cover such a crystal, and so don't give its error."}, "notes": ["In the calculated order, spins are opposed in all of the Co–Co pairs at 5.05 Å and in none at 5.09 Å. The real crystal's pattern can be another.", "Orbital moments are means over a site's atoms, within atomic spheres, in second variation, and positive where parallel to the atom's spin.", "The finest k-mesh has 600 points, with 146 empty bands and a smearing of 0.05 eV.", "An element's sites are numbered as they come in the structure.", "The remaining notes are on the crystal's structure and ground state.", "The crystal's structure is within 0.1 Å of space group P312.", "In our tests on oxides, the gap in r²SCAN with a U missed measured ones by 0.5 eV on average, and was about as often too wide as too narrow.", "r²SCAN+U can choose the wrong magnetic order, or give one to a crystal that really has none.", "With a U, an order of the d orbitals can distort a crystal far more than it really does."], "caution": "Some of these results are doubtful; see the notes after them.", "structure": {"cell": {"a": 5.086, "b": 8.734, "c": 5.837, "beta": 90.56}, "sites": [["Ba", "2a", 0, 0, 0], ["Co", "2b", 0, 0.6698, 0.5], ["Te", "2b", 0, 0.3325, 0.5], ["O", "4c", 0.1124, 0.5029, 0.6855], ["O", "4c", 0.1875, 0.8032, 0.685], ["O", "4c", 0.1967, 0.1903, 0.6862]], "relaxed_in": "r²SCAN+U (U = 2.3 eV on Co)", "starting_structure": "a calculated one from the Alexandria database"}, "values": {"anisotropy_constant_MJ_per_m3": 0.25, "anisotropy_energy_meV_per_magnetic_atom": 0.21, "easy_axis": "[4 0 −3]", "hard_axis": "[0.98 0 1]", "direction_is_clear_of_the_known_error": null, "orbital_moments_μB": {"spins along [4 0 −3]": {"Co": 0.015, "O2": 0.002}, "spins along b": {"Co": 0.035, "O2": 0.001}}}, "ground_state": {"method": "r²SCAN+U", "program": "dft", "energy_above_hull_meV_per_atom": 3, "magnetic_order": "antiferromagnetic"}, "notes_on_the_results": {"notes": ["These values may be far off, even in sign, since it is an insulator whose Co has 3 of one spin's d orbitals, and 2 of the other's, over 80% full.", "Spin–orbit coupling is added to the collinear state by second variation. In r²SCAN the spin moments within atomic spheres are Co ±0.80, O2 ±0.06 μB. This calculation leaves out the U, so its moments and gap differ from the ground state's. Without spin–orbit coupling, and on a rough k-mesh, the gap is about 0.9 eV.", "The easiest direction comes out as [4 0 −3]. Spins along b cost 0.206 meV per magnetic atom more, and along [0.98 0 1], the hardest, 0.276. The barrier between the first two is K = 0.254 MJ/m³. In our tests on insulators semilocal functionals have missed by as much as this K, so which direction is easiest is in some doubt.", "In meV per magnetic atom, the energy along b less that along [4 0 −3] is made of +0.207 from spin–orbit coupling in second variation and −0.001 from the dipolar fields of every atom's moment, an anion's too (without a sample's shape). Half the change in each element's spin–orbit energy is Ba −0.001, Co +0.204, Te +0.000, O −0.009. That splits what two elements cause together equally between them, and would add up to the first part if second order were exact.", "The DFT code's own check of how the spins respond is poor here, so second variation may be far off a self-consistent result.", "The anisotropy is for 0 K, and includes the dipolar energy. We haven't tested the orbital moments against measurements. The anisotropy belongs to the distorted crystal, and can be quite different in space group P312, with which the relaxation began.", "The remaining notes are on the crystal's structure and ground state.", "The crystal's relaxation began in space group P312 with 9 atoms in the primitive cell, and didn't keep that symmetry."]}, "run_times": {"this_property": ["r²SCAN single point with force-theorem magnetic anisotropy, 3 runs (18 atoms, spin-polarised): from 53 s (36 k-points) to 5.2 min (75 k-points, 600-point k-mesh for the non-self-consistent bands) on 16 vCPUs (AMD EPYC), summing to 7.1 min.", "pymatgen, Ewald sums of magnetic dipoles: 1 s on 4 vCPUs (Intel Xeon).", "Together these used 1.9 vCPU-hours."]}}